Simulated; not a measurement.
{"material": "TiRu on 4H-SiC(0001)", "family": "contacts to silicon carbide", "design": {"semiconductor": "4H-SiC", "face": "(0001)", "contact": "TiRu"}, "name": "TiRu on 4H-SiC(0001)", "semiconductor": "4H-SiC", "semiconductor_face": "(0001)", "contact": "TiRu", "contact_structure": "relaxed from COD 1537946", "contact_space_group": "Pm-3m", "spin": "none, so any magnetic order is left out", "terminating_element": null, "segregated_element": null, "method": "Periodic cells of alternating semiconductor and contact, each with two interfaces and its own orientation of the contact, which takes the strain. The learned potential PET-MAD chose each cell's endings and arrangement. Our DFT code then relaxed all but the semiconductor's middle in r²SCAN (PAW, 480 eV). A barrier joins r²SCAN's Fermi level to the bulk's HSE06 band edges through the electrostatic potential in that middle, with spin–orbit coupling in the valence edge. It is the named face's, and the interface energy is the mean of that face's and the opposite one's. The interface energy is against the bulk semiconductor and the strained contact, whose strain energy is the learned potential's, at the chemical potentials given, which are in the middle of any range that is left free, and against the pure element for any added atoms. That with no reservoir has each cell at the potentials that favour it least, of those that the two crystals allow. A relaxation has settled once its forces are under 0.12 eV/Å and the next step promises under 0.03 eV, or once they are under 0.35 eV/Å and two steps have gained under 0.03 eV.", "check_against_measurements": {"summary": "This method failed its comparison with measurements on such contacts. Against 8 published barriers of cleanly laid or reacted contacts on bare 6H-SiC, it was 0.39 eV off (root mean square), and 0.18 eV too high on average. Seven more, on oxygen-covered 3C-SiC, were 0.71 eV too low. Over all 15, the difference between two contacts was 0.51 eV off, which is worse than the 0.41 eV of predicting none, and had the right sign in only 12 of 23 pairs that differ by 0.2 eV or more. Most compounds, and interface energies, are unchecked. The calculated gaps are 0.11 to 0.14 eV under the measured ones in Hara's thesis (Kyoto University). So these values are this method's, and aren't known to be a real contact's.", "properties": {}}, "notes": ["on this polar face the barrier is rough, as the potential's slope in the semiconductor's middle is followed in a straight line to the face", "every interface is clean and at 0 K; the search lets the outer 3 to 4 Å of each crystal mix, which for a reactive metal can take up most or all of the contact, as that may be only 11 Å thick", "the search is short and can miss the lowest arrangement, and the barriers have no image lowering or band bending", "the k-mesh is shifted to leave out the zone's centre, so states at a band's very edge aren't sampled; a negative barrier means that the Fermi level lies in the band, and its size is rough", "VASP supplied the band edges' small steps from the k-mesh to the true extrema, and the spin–orbit shift", "the search could add or remove outer atoms, so the element that meets the contact needn't be the one that usually ends this face"], "caution": "Some of these results are doubtful; see the notes after them.", "electron_barrier_eV": 1.44, "hole_barrier_eV": 1.69, "hse06_band_gap_eV": 3.14, "interface_energy_J_per_m2": 2.18, "interface_energy_with_no_reservoir_J_per_m2": 2.56, "values_are": "means over the cells", "cells_without_a_result": 0, "barrier_standard_error_eV": 0.27, "barrier_standard_error_is": "from the 0.27 eV by which such a contact's cells usually scatter", "chemical_potentials_against_the_elements_eV": {"Si": -0.36, "C": -0.36, "Ti": -0.85, "Ru": -0.85}, "cells": [{"contact_face": "(111)", "contact_strains_percent": [6.4, 6.4], "area_angstrom2": 73.7, "formula": "C73Ru28Si78Ti30", "electron_barrier_eV": 1.44, "hole_barrier_eV": 1.69, "interface_energy_J_per_m2": 2.18, "rough_electron_barrier_at_the_opposite_face_eV": 2.49, "k_mesh": [4, 4, 1], "largest_force_eV_per_angstrom": 0.051, "relaxation_settled": true, "thickest_mixed_layer_angstrom": 1.5, "contact_atoms": 58, "contact_atoms_over_3.6_angstrom_from_the_semiconductors": 31, "structure_from_the_learned_potential": {"lattice_angstrom": [[9.227, 0.0, 0.0], [-4.614, 7.991, 0.0], [5.113, -3.848, 34.181]], "species": ["Ru", "Ru", "Ru", "Ru", "Ti", "Ti", "Ti", "Ti", "Ru", "Ru", "Ru", "Ru", "C", "Ti", "Ti", "Ti", "Si", "Si", "Ti", "Si", "Si", "Si", "C", "C", "C", "C", "C", "C", "C", "C", "C", "Si", "Si", "Si", "Si", "Si", "Si", "Si", "Si", "Si", "C", "C", "C", "C", "C", "C", "C", "C", "C", "Si", "Si", "Si", "Si", "Si", "Si", "Si", "Si", "Si", "C", "C", "C", "C", "C", "C", "C", "C", "C", "Si", "Si", "Si", "Si", "Si", "Si", "Si", "Si", "Si", "C", "C", "C", "C", "C", "C", "C", "C", "C", "Si", "Si", "Si", "Si", "Si", "Si", "Si", "Si", "Si", "C", "C", "C", "C", "C", "C", "C", "C", "C", "Si", "Si", "Si", "Si", "Si", "Si", "Si", "Si", "Si", "C", "C", "C", "C", "C", "C", "C", "C", "C", "Si", "Si", "Si", "Si", "Si", "Si", "Si", "Si", "Si", "C", "C", "C", "C", "C", "C", "C", "C", "C", "Si", "Si", "Si", "Si", "Si", "Si", "Si", "Si", "Si", "C", "C", "C", "C", "C", "C", "C", "C", "C", "Si", "Si", "Si", "Si", "Si", "Si", "Si", "Si", "Ti", "Ti", "Si", "Si", "Ru", "Ru", "Ru", "Ru", "Ti", "Ti", "Ti", "Ti", "Ru", "Ru", "Ru", "Ru", "Ti", "Ti", "Ti", "Ti", "Ru", "Ru", "Ru", "Ru", "Ti", "Ti", "Ti", "Ti", "Ru", "Ru", "Ru", "Ru", "Ti", "Ti", "Ti", "Ti", "Ru", "Ru", "Ru", "Ru", "Ti", "Ti", "Ti", "Ti"], "cartesian_positions_angstrom": [[6.172, 0.007, -12.988], [3.852, 3.991, -12.946], [-0.722, 3.97, -12.917], [1.547, 0.043, -12.91], [-0.795, 6.639, -12.254], [6.176, 2.697, -12.146], [3.893, 6.657, -12.136], [1.579, 2.681, -11.957], [6.083, 5.278, -11.437], [1.709, 5.508, -11.301], [4.088, 1.38, -11.299], [8.3, 1.235, -11.268], [-1.618, 6.163, -10.349], [4.207, 4.197, -10.231], [-3.072, 7.561, -10.143], [-1.138, 4.208, -10.138], [6.162, 1.434, -9.873], [2.784, 7.28, -9.872], [0.055, 7.134, -9.843], [0.338, 1.966, -9.529], [1.508, 4.107, -9.524], [2.774, 1.911, -9.523], [4.581, 4.419, -8.002], [-3.092, 7.149, -7.948], [-1.505, 4.402, -7.947], [6.152, 1.758, -7.945], [3.06, 7.111, -7.944], [0.008, 7.108, -7.808], [0.02, 1.786, -7.722], [1.541, 4.429, -7.711], [3.069, 1.782, -7.711], [-1.57, 6.196, -7.368], [6.148, 3.564, -7.388], [4.623, 6.204, -7.389], [7.682, 0.882, -7.258], [4.63, 0.883, -7.23], [1.542, 6.23, -7.231], [3.118, 3.575, -7.184], [1.538, 0.846, -7.164], [-0.036, 3.571, -7.164], [1.546, 6.221, -5.338], [4.623, 0.891, -5.337], [3.088, 3.558, -5.305], [4.61, 6.213, -5.414], [7.684, 0.883, -5.357], [6.148, 3.547, -5.413], [-1.548, 6.208, -5.392], [1.539, 0.878, -5.294], [-0.007, 3.557, -5.294], [3.086, 7.098, -4.738], [6.153, 1.786, -4.738], [4.629, 4.447, -4.747], [-3.079, 7.083, -4.744], [-0.005, 1.772, -4.716], [-1.556, 4.446, -4.744], [-0.012, 7.095, -4.746], [3.082, 1.775, -4.715], [1.542, 4.444, -4.714], [3.076, 7.103, -2.836], [6.152, 1.776, -2.836], [4.614, 4.44, -2.836], [-3.076, 7.103, -2.836], [0.0, 1.776, -2.836], [-1.538, 4.44, -2.836], [0.0, 7.103, -2.836], [3.076, 1.776, -2.836], [1.538, 4.44, -2.836], [0.0, 0.0, -2.205], [7.69, 2.664, -2.205], [6.152, 5.327, -2.205], [-1.538, 7.991, -2.205], [1.538, 2.664, -2.205], [0.0, 5.327, -2.205], [1.538, 7.991, -2.205], [4.614, 2.664, -2.205], [3.076, 5.327, -2.205], [0.0, 0.0, -0.312], [7.69, 2.664, -0.312], [6.152, 5.327, -0.312], [-1.538, 7.991, -0.312], [1.538, 2.664, -0.312], [0.0, 5.327, -0.312], [1.538, 7.991, -0.312], [4.614, 2.664, -0.312], [3.076, 5.327, -0.312], [3.076, 7.103, 0.312], [6.152, 1.776, 0.312], [4.614, 4.44, 0.312], [-3.076, 7.103, 0.312], [0.0, 1.776, 0.312], [-1.538, 4.44, 0.312], [0.0, 7.103, 0.312], [3.076, 1.776, 0.312], [1.538, 4.44, 0.312], [3.076, 7.103, 2.199], [6.152, 1.776, 2.199], [4.614, 4.44, 2.199], [-3.076, 7.103, 2.199], [0.0, 1.776, 2.199], [-1.538, 4.44, 2.199], [0.0, 7.103, 2.199], [3.076, 1.776, 2.199], [1.538, 4.44, 2.199], [1.538, 6.215, 2.83], [4.614, 0.888, 2.83], [3.076, 3.552, 2.83], [4.614, 6.215, 2.83], [7.69, 0.888, 2.83], [6.152, 3.552, 2.83], [-1.538, 6.215, 2.83], [1.538, 0.888, 2.83], [0.0, 3.552, 2.83], [1.54, 6.222, 4.719], [4.614, 0.893, 4.725], [3.085, 3.548, 4.729], [4.615, 6.212, 4.736], [7.684, 0.893, 4.732], [6.149, 3.552, 4.725], [-1.541, 6.219, 4.72], [1.543, 0.89, 4.736], [-0.003, 3.549, 4.719], [3.079, 7.108, 5.353], [6.142, 1.783, 5.362], [4.62, 4.433, 5.37], [-3.076, 7.104, 5.357], [-0.001, 1.773, 5.352], [-1.544, 4.442, 5.336], [-0.004, 7.11, 5.336], [3.086, 1.776, 5.37], [1.542, 4.439, 5.318], [1.542, 4.439, 7.182], [-1.545, 4.447, 7.214], [-0.008, 7.11, 7.214], [-0.002, 1.771, 7.246], [-3.074, 7.104, 7.249], [3.082, 7.11, 7.246], [6.132, 1.788, 7.266], [3.09, 1.77, 7.281], [4.628, 4.434, 7.281], [0.007, 5.326, 7.786], [1.542, 2.68, 7.834], [3.065, 5.319, 7.835], [1.524, 7.994, 7.854], [7.681, 2.678, 7.852], [-4.596, 7.984, 7.904], [-1.543, 7.971, 7.909], [-3.058, 5.344, 7.911], [4.608, 2.67, 7.967], [0.02, 5.318, 9.638], [1.533, 2.699, 9.702], [3.044, 5.316, 9.703], [1.507, 7.988, 9.732], [-1.55, 2.693, 9.729], [-1.533, 7.949, 9.794], [-3.034, 5.346, 9.798], [-4.608, 7.99, 9.825], [4.588, 2.68, 9.971], [0.025, 1.793, 10.298], [3.075, 7.076, 10.299], [1.501, 4.462, 10.402], [-1.473, 4.482, 10.396], [-0.006, 7.027, 10.398], [2.928, 1.693, 10.455], [4.614, 4.614, 10.458], [6.235, 1.73, 10.491], [-3.054, 7.096, 10.959], [4.459, 2.758, 12.194], [-0.436, 2.727, 12.362], [2.049, 7.004, 12.369], [-0.077, 5.386, 12.566], [4.27, 5.437, 12.815], [2.051, 1.59, 12.811], [6.659, 1.485, 12.946], [2.051, 4.152, 13.486], [6.667, 4.269, 13.494], [4.256, 0.09, 13.485], [8.998, 0.141, 13.558], [-2.563, 6.817, 14.287], [4.362, 2.813, 14.542], [-0.24, 2.831, 14.584], [2.051, 6.8, 14.593], [2.07, 1.474, 15.264], [-0.255, 5.484, 15.225], [6.646, 1.499, 15.368], [4.378, 5.475, 15.271], [4.341, 0.126, 16.093], [2.052, 4.154, 16.145], [8.993, 0.142, 16.104], [6.68, 4.184, 16.085], [-0.238, 2.832, 17.043], [-2.549, 6.804, 16.936], [4.346, 2.829, 17.007], [2.054, 6.794, 17.053], [2.06, 1.474, 17.808], [-0.249, 5.489, 17.834], [6.666, 1.48, 17.857], [4.367, 5.485, 17.844], [6.668, 4.16, 18.744], [8.98, 0.14, 18.704], [2.057, 4.164, 18.705], [4.365, 0.139, 18.7], [-0.234, 2.818, 19.533], [-2.546, 6.825, 19.508], [4.342, 2.803, 19.497], [2.058, 6.813, 19.617], [4.366, 5.505, 20.396], [6.692, 1.475, 20.402], [-0.245, 5.484, 20.416], [2.038, 1.474, 20.304]]}, "structure_relaxed_in_r2scan": {"lattice_angstrom": [[9.227, 0.0, 0.0], [-4.614, 7.991, 0.0], [5.103, -3.827, 34.177]], "species": ["Ru", "Ru", "Ru", "Ru", "Ti", "Ti", "Ti", "Ti", "Ru", "Ru", "Ru", "Ru", "C", "Ti", "Ti", "Ti", "Si", "Si", "Ti", "Si", "Si", "Si", "C", "C", "C", "C", "C", "C", "C", "C", "C", "Si", "Si", "Si", "Si", "Si", "Si", "Si", "Si", "Si", "C", "C", "C", "C", "C", "C", "C", "C", "C", "Si", "Si", "Si", "Si", "Si", "Si", "Si", "Si", "Si", "C", "C", "C", "C", "C", "C", "C", "C", "C", "Si", "Si", "Si", "Si", "Si", "Si", "Si", "Si", "Si", "C", "C", "C", "C", "C", "C", "C", "C", "C", "Si", "Si", "Si", "Si", "Si", "Si", "Si", "Si", "Si", "C", "C", "C", "C", "C", "C", "C", "C", "C", "Si", "Si", "Si", "Si", "Si", "Si", "Si", "Si", "Si", "C", "C", "C", "C", "C", "C", "C", "C", "C", "Si", "Si", "Si", "Si", "Si", "Si", "Si", "Si", "Si", "C", "C", "C", "C", "C", "C", "C", "C", "C", "Si", "Si", "Si", "Si", "Si", "Si", "Si", "Si", "Si", "C", "C", "C", "C", "C", "C", "C", "C", "C", "Si", "Si", "Si", "Si", "Si", "Si", "Si", "Si", "Ti", "Ti", "Si", "Si", "Ru", "Ru", "Ru", "Ru", "Ti", "Ti", "Ti", "Ti", "Ru", "Ru", "Ru", "Ru", "Ti", "Ti", "Ti", "Ti", "Ru", "Ru", "Ru", "Ru", "Ti", "Ti", "Ti", "Ti", "Ru", "Ru", "Ru", "Ru", "Ti", "Ti", "Ti", "Ti", "Ru", "Ru", "Ru", "Ru", "Ti", "Ti", "Ti", "Ti"], "cartesian_positions_angstrom": [[6.155, -0.01, -13.022], [3.844, 3.98, -12.995], [-0.737, 3.964, -12.982], [1.533, 0.036, -12.974], [-0.817, 6.632, -12.282], [6.172, 2.696, -12.138], [3.893, 6.65, -12.122], [1.549, 2.66, -11.962], [6.037, 5.261, -11.464], [1.671, 5.521, -11.307], [4.081, 1.349, -11.309], [8.258, 1.228, -11.284], [-1.646, 6.155, -10.428], [4.228, 4.193, -10.18], [-3.05, 7.556, -10.083], [-1.134, 4.24, -10.082], [6.141, 1.399, -9.852], [2.741, 7.287, -9.854], [0.033, 7.126, -9.863], [0.311, 1.957, -9.549], [1.524, 4.104, -9.542], [2.782, 1.924, -9.539], [4.587, 4.423, -7.996], [-3.081, 7.15, -7.944], [-1.5, 4.412, -7.944], [6.153, 1.763, -7.944], [3.066, 7.112, -7.946], [0.011, 7.109, -7.826], [0.02, 1.787, -7.733], [1.545, 4.42, -7.723], [3.061, 1.789, -7.719], [-1.559, 6.203, -7.34], [6.151, 3.565, -7.375], [4.625, 6.207, -7.377], [7.68, 0.882, -7.256], [4.631, 0.884, -7.236], [1.544, 6.231, -7.238], [3.12, 3.576, -7.175], [1.538, 0.853, -7.159], [-0.029, 3.569, -7.16], [1.546, 6.219, -5.341], [4.622, 0.892, -5.34], [3.089, 3.558, -5.301], [4.612, 6.214, -5.407], [7.685, 0.885, -5.356], [6.15, 3.55, -5.406], [-1.544, 6.211, -5.386], [1.539, 0.88, -5.292], [-0.005, 3.556, -5.293], [3.086, 7.098, -4.739], [6.153, 1.786, -4.738], [4.63, 4.449, -4.742], [-3.078, 7.086, -4.738], [-0.005, 1.773, -4.713], [-1.554, 4.446, -4.738], [-0.007, 7.099, -4.741], [3.084, 1.776, -4.712], [1.543, 4.446, -4.713], [3.076, 7.103, -2.836], [6.152, 1.776, -2.836], [4.614, 4.44, -2.836], [-3.076, 7.103, -2.836], [0.0, 1.776, -2.836], [-1.538, 4.44, -2.836], [0.0, 7.103, -2.836], [3.076, 1.776, -2.836], [1.538, 4.44, -2.836], [0.0, 0.0, -2.205], [7.69, 2.664, -2.205], [6.152, 5.327, -2.205], [-1.538, 7.991, -2.205], [1.538, 2.664, -2.205], [0.0, 5.327, -2.205], [1.538, 7.991, -2.205], [4.614, 2.664, -2.205], [3.076, 5.327, -2.205], [0.0, 0.0, -0.312], [7.69, 2.664, -0.312], [6.152, 5.327, -0.312], [-1.538, 7.991, -0.312], [1.538, 2.664, -0.312], [0.0, 5.327, -0.312], [1.538, 7.991, -0.312], [4.614, 2.664, -0.312], [3.076, 5.327, -0.312], [3.076, 7.103, 0.312], [6.152, 1.776, 0.312], [4.614, 4.44, 0.312], [-3.076, 7.103, 0.312], [0.0, 1.776, 0.312], [-1.538, 4.44, 0.312], [0.0, 7.103, 0.312], [3.076, 1.776, 0.312], [1.538, 4.44, 0.312], [3.076, 7.103, 2.199], [6.152, 1.776, 2.199], [4.614, 4.44, 2.199], [-3.076, 7.103, 2.199], [0.0, 1.776, 2.199], [-1.538, 4.44, 2.199], [0.0, 7.103, 2.199], [3.076, 1.776, 2.199], [1.538, 4.44, 2.199], [1.538, 6.215, 2.83], [4.614, 0.888, 2.83], [3.076, 3.552, 2.83], [4.614, 6.215, 2.83], [7.69, 0.888, 2.83], [6.152, 3.552, 2.83], [-1.538, 6.215, 2.83], [1.538, 0.888, 2.83], [0.0, 3.552, 2.83], [1.541, 6.219, 4.721], [4.616, 0.892, 4.727], [3.085, 3.547, 4.729], [4.616, 6.211, 4.737], [7.686, 0.89, 4.735], [6.149, 3.548, 4.727], [-1.539, 6.217, 4.722], [1.544, 0.889, 4.738], [-0.001, 3.548, 4.721], [3.079, 7.105, 5.351], [6.145, 1.781, 5.363], [4.62, 4.432, 5.366], [-3.074, 7.103, 5.354], [0.0, 1.773, 5.35], [-1.543, 4.439, 5.334], [-0.002, 7.109, 5.334], [3.087, 1.775, 5.366], [1.543, 4.437, 5.319], [1.545, 4.436, 7.185], [-1.545, 4.441, 7.212], [-0.005, 7.11, 7.212], [0.001, 1.772, 7.246], [-3.074, 7.103, 7.249], [3.08, 7.106, 7.247], [6.141, 1.784, 7.275], [3.091, 1.773, 7.281], [4.625, 4.43, 7.282], [0.007, 5.325, 7.78], [1.543, 2.679, 7.842], [3.066, 5.317, 7.842], [1.525, 7.987, 7.86], [7.69, 2.678, 7.861], [-4.601, 7.984, 7.893], [-1.538, 7.973, 7.896], [-3.059, 5.338, 7.895], [4.615, 2.664, 7.963], [0.018, 5.318, 9.621], [1.539, 2.694, 9.717], [3.049, 5.314, 9.719], [1.518, 7.983, 9.748], [-1.536, 2.685, 9.751], [-1.506, 7.966, 9.787], [-3.036, 5.313, 9.786], [-4.617, 7.991, 9.82], [4.608, 2.67, 9.978], [0.039, 1.789, 10.329], [3.077, 7.066, 10.327], [1.49, 4.467, 10.408], [-1.458, 4.484, 10.408], [0.002, 7.016, 10.41], [2.946, 1.7, 10.468], [4.614, 4.595, 10.472], [6.247, 1.721, 10.516], [-3.043, 7.08, 10.859], [4.469, 2.751, 12.211], [-0.493, 2.756, 12.382], [2.004, 7.04, 12.387], [-0.065, 5.369, 12.572], [4.299, 5.388, 12.82], [2.104, 1.594, 12.808], [6.664, 1.482, 12.941], [2.057, 4.145, 13.465], [6.654, 4.291, 13.548], [4.226, 0.086, 13.528], [9.027, 0.122, 13.562], [-2.552, 6.81, 14.367], [4.363, 2.808, 14.564], [-0.233, 2.814, 14.6], [2.061, 6.797, 14.61], [2.061, 1.49, 15.303], [-0.248, 5.483, 15.264], [6.651, 1.494, 15.417], [4.358, 5.468, 15.311], [4.349, 0.135, 16.109], [2.05, 4.153, 16.146], [8.986, 0.143, 16.119], [6.675, 4.171, 16.102], [-0.251, 2.842, 17.061], [-2.56, 6.805, 16.935], [4.333, 2.832, 17.02], [2.05, 6.792, 17.073], [2.047, 1.474, 17.796], [-0.26, 5.493, 17.826], [6.663, 1.484, 17.863], [4.359, 5.494, 17.834], [6.665, 4.177, 18.75], [8.972, 0.148, 18.708], [2.041, 4.173, 18.71], [4.352, 0.133, 18.701], [-0.246, 2.833, 19.524], [-2.562, 6.829, 19.492], [4.33, 2.822, 19.471], [2.038, 6.821, 19.602], [4.347, 5.521, 20.383], [6.675, 1.475, 20.399], [-0.258, 5.495, 20.406], [2.026, 1.48, 20.292]]}}], "notes_on_the_results": {"notes": ["in its cell the two crystals have mixed, so the interface isn't abrupt: the barrier there is that of the mixed layer found, and not of the contact's own crystal and face, and the interface energy includes the heat of that reaction, as far as this thin cell and short search let it go", "the search could add or remove atoms at the chemical potentials given, as if from a reservoir, and the interface energy includes what that gained; had the two crystals been their only source, with pure elements left over, the same cells would give 2.56 J/m², or less if those elements reacted in turn"]}, "run_times": ["structure search with the learned potential PET-MAD, 2 runs (165 to 209 atoms): 643 to 896 s each on 16 vCPUs (AMD EPYC).", "r²SCAN relaxation in our DFT code (209 atoms): 221 s on 16 vCPUs (AMD EPYC).", "r²SCAN single point in our DFT code (209 atoms): 884 s on 16 vCPUs (AMD EPYC)."]}